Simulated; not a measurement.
{"series": "The ions of ZrO(OH)ₙ, in the gas", "what_changes": "the number of OH ligands, n", "about": "These values are gathered from the members' own records, and the series may have further members that aren't given here. A pair of members is compared in the methods that have both. The methods disagree on it if two put it in opposite orders, each by more than any stated margin, and it's otherwise too close to tell if one is within that margin. Signs are counted likewise. A percentage is null where the mean size is within the margin. Agreement between methods doesn't show that they're right.", "quantities": [{"quantity": "the vertical ionisation energy, in eV", "methods_and_checks": ["Single points in PySCF, in a triple-zeta basis with diffuse functions (quadruple zeta for CCSD(T)), on ωB97X-D3(BJ) structures, with a shared spin–orbit shift and, unless the value is vertical, zero-point energy. A member may never have been made. The check that follows covers only the members that are marked as within it. On 24 measured vertical ionisation energies of transition metals' compounds (d⁰ and d¹⁰ halides and oxides, metallocenes and two carbonyls), ωB97M-V is off by a mean of 0.22 eV (2.3%), which passes the limit of 5% that was set beforehand, as do its trends."], "members": [{"member": "ZrO", "note": "The methods disagree on the spin of ZrO: the triplet is lower in PBE0-D3(BJ) and r²SCAN-D4, by up to 0.09 eV. The relaxed ZrO is taken as the singlet in every method. The lowest state of ZrO⁺ at the neutral's structure differs from the neutral's by more than one electron's orbital, so a spectrum's first strong band may be another's. Its own record has more doubts.", "ωB97M-V": 6.7, "PBE0-D3(BJ)": 6.73, "r²SCAN-D4": 6.78, "B2GP-PLYP-D3(BJ)": 6.75, "CCSD(T)": 6.88}, {"member": "ZrO(OH)", "ωB97M-V": 6.7, "PBE0-D3(BJ)": 6.8, "r²SCAN-D4": 6.75, "B2GP-PLYP-D3(BJ)": 6.69, "CCSD(T)": 6.72}, {"member": "ZrO(OH)2", "ωB97M-V": 10.51, "PBE0-D3(BJ)": 10.34, "r²SCAN-D4": 10.12, "B2GP-PLYP-D3(BJ)": 10.72, "CCSD(T)": 10.67}], "agreement": {"margin": 0.05, "all methods": {"on_each_member's_sign": {"agree": 3, "disagree": 0}, "on_each_pair's_order": {"agree": 2, "disagree": 1}}, "PBE0-D3(BJ) against ωB97M-V": {"on_each_member's_sign": {"agree": 3, "disagree": 0}, "on_each_pair's_order": {"agree": 2, "disagree": 0, "too_close_to_tell": 1}, "mean_difference": -0.0133, "mean_absolute_difference_as_percent_of_the_mean_size": 1.3, "mean_absolute_difference_in_changes_between_members_as_percent_of_their_mean_size": 7.1}, "r²SCAN-D4 against ωB97M-V": {"on_each_member's_sign": {"agree": 3, "disagree": 0}, "on_each_pair's_order": {"agree": 2, "disagree": 0, "too_close_to_tell": 1}, "mean_difference": -0.0867, "mean_absolute_difference_as_percent_of_the_mean_size": 2.2, "mean_absolute_difference_in_changes_between_members_as_percent_of_their_mean_size": 12.3}, "B2GP-PLYP-D3(BJ) against ωB97M-V": {"on_each_member's_sign": {"agree": 3, "disagree": 0}, "on_each_pair's_order": {"agree": 2, "disagree": 0, "too_close_to_tell": 1}, "mean_difference": 0.0833, "mean_absolute_difference_as_percent_of_the_mean_size": 1.1, "mean_absolute_difference_in_changes_between_members_as_percent_of_their_mean_size": 5.8}, "CCSD(T) against ωB97M-V": {"on_each_member's_sign": {"agree": 3, "disagree": 0}, "on_each_pair's_order": {"agree": 2, "disagree": 0, "too_close_to_tell": 1}, "mean_difference": 0.12, "mean_absolute_difference_as_percent_of_the_mean_size": 1.5, "mean_absolute_difference_in_changes_between_members_as_percent_of_their_mean_size": 4.2}}}, {"quantity": "the adiabatic ionisation energy, in eV", "methods_and_checks": ["Single points in PySCF, in a triple-zeta basis with diffuse functions (quadruple zeta for CCSD(T)), on ωB97X-D3(BJ) structures, with a shared spin–orbit shift and, unless the value is vertical, zero-point energy. A member may never have been made. Each ion has the lowest form that any start reached. Other isomers weren't searched for, and may lie lower. The check that follows covers only the members that are marked as within it. On 23 measured adiabatic ionisation energies of transition metals' compounds (small oxides, carbonyls, Cp compounds and three monofluorides), ωB97M-V is off by a mean of 0.22 eV (2.9%), which passes the limit of 5% that was set beforehand, as do its trends."], "members": [{"member": "ZrO", "note": "It's within the check. The methods disagree on the spin of ZrO: the triplet is lower in PBE0-D3(BJ) and r²SCAN-D4, by up to 0.09 eV. The relaxed ZrO is taken as the singlet in every method. In ωB97M-V, ZrO is a mixture of spins (⟨S²⟩ is 0.49, against 0.00 for a pure singlet), and no energy is corrected for that.", "ωB97M-V": 6.68, "PBE0-D3(BJ)": 6.71, "r²SCAN-D4": 6.77, "B2GP-PLYP-D3(BJ)": 6.76, "CCSD(T)": 6.89}, {"member": "ZrO(OH)", "ωB97M-V": 6.61, "PBE0-D3(BJ)": 6.71, "r²SCAN-D4": 6.7, "B2GP-PLYP-D3(BJ)": 6.67, "CCSD(T)": 6.69}, {"member": "ZrO(OH)2", "ωB97M-V": 9.34, "PBE0-D3(BJ)": 9.24, "r²SCAN-D4": 9.22, "B2GP-PLYP-D3(BJ)": 9.54, "CCSD(T)": 9.56}], "agreement": {"margin": 0.05, "all methods": {"on_each_member's_sign": {"agree": 3, "disagree": 0}, "on_each_pair's_order": {"agree": 2, "disagree": 0, "too_close_to_tell": 1}}, "PBE0-D3(BJ) against ωB97M-V": {"on_each_member's_sign": {"agree": 3, "disagree": 0}, "on_each_pair's_order": {"agree": 2, "disagree": 0, "too_close_to_tell": 1}, "mean_difference": 0.01, "mean_absolute_difference_as_percent_of_the_mean_size": 1.0, "mean_absolute_difference_in_changes_between_members_as_percent_of_their_mean_size": 7.3}, "r²SCAN-D4 against ωB97M-V": {"on_each_member's_sign": {"agree": 3, "disagree": 0}, "on_each_pair's_order": {"agree": 3, "disagree": 0}, "mean_difference": 0.02, "mean_absolute_difference_as_percent_of_the_mean_size": 1.3, "mean_absolute_difference_in_changes_between_members_as_percent_of_their_mean_size": 7.7}, "B2GP-PLYP-D3(BJ) against ωB97M-V": {"on_each_member's_sign": {"agree": 3, "disagree": 0}, "on_each_pair's_order": {"agree": 3, "disagree": 0}, "mean_difference": 0.113, "mean_absolute_difference_as_percent_of_the_mean_size": 1.5, "mean_absolute_difference_in_changes_between_members_as_percent_of_their_mean_size": 5.1}, "CCSD(T) against ωB97M-V": {"on_each_member's_sign": {"agree": 3, "disagree": 0}, "on_each_pair's_order": {"agree": 3, "disagree": 0}, "mean_difference": 0.17, "mean_absolute_difference_as_percent_of_the_mean_size": 2.3, "mean_absolute_difference_in_changes_between_members_as_percent_of_their_mean_size": 5.1}}}, {"quantity": "the adiabatic electron affinity, in eV", "methods_and_checks": ["Single points in PySCF, in a triple-zeta basis with diffuse functions (quadruple zeta for CCSD(T)), on ωB97X-D3(BJ) structures, with a shared spin–orbit shift and, unless the value is vertical, zero-point energy. A member may never have been made. Each ion has the lowest form that any start reached. Other isomers weren't searched for, and may lie lower. The check that follows covers only the members that are marked as within it. On 36 measured adiabatic electron affinities of transition metals' compounds (mostly oxides and carbonyls, with only two halides), ωB97M-V is off by a mean of 0.20 eV (9.8%), which passes the limit of 12% that was set beforehand, as do its trends."], "members": [{"member": "ZrO", "note": "It's within the check. The methods disagree on the spin of ZrO: the triplet is lower in PBE0-D3(BJ) and r²SCAN-D4, by up to 0.09 eV. The relaxed ZrO is taken as the singlet in every method. In ωB97M-V, ZrO is a mixture of spins (⟨S²⟩ is 0.49, against 0.00 for a pure singlet), and no energy is corrected for that.", "ωB97M-V": 1.12, "PBE0-D3(BJ)": 1.13, "r²SCAN-D4": 1.08, "B2GP-PLYP-D3(BJ)": 1.08, "CCSD(T)": 1.2}, {"member": "ZrO(OH)", "ωB97M-V": 1.22, "PBE0-D3(BJ)": 1.08, "r²SCAN-D4": 0.96, "B2GP-PLYP-D3(BJ)": 1.19, "CCSD(T)": 1.45}, {"member": "ZrO(OH)2", "ωB97M-V": 1.0, "PBE0-D3(BJ)": 1.12, "r²SCAN-D4": 1.17, "B2GP-PLYP-D3(BJ)": 1.09, "CCSD(T)": 1.16}], "agreement": {"margin": 0.05, "all methods": {"on_each_member's_sign": {"agree": 3, "disagree": 0}, "on_each_pair's_order": {"agree": 0, "disagree": 3}}, "PBE0-D3(BJ) against ωB97M-V": {"on_each_member's_sign": {"agree": 3, "disagree": 0}, "on_each_pair's_order": {"agree": 0, "disagree": 0, "too_close_to_tell": 3}, "mean_difference": -0.00333, "mean_absolute_difference_as_percent_of_the_mean_size": 8.1, "mean_absolute_difference_in_changes_between_members_as_percent_of_their_mean_size": 118.2}, "r²SCAN-D4 against ωB97M-V": {"on_each_member's_sign": {"agree": 3, "disagree": 0}, "on_each_pair's_order": {"agree": 0, "disagree": 3}, "mean_difference": -0.0433, "mean_absolute_difference_as_percent_of_the_mean_size": 14.1, "mean_absolute_difference_in_changes_between_members_as_percent_of_their_mean_size": 195.5}, "B2GP-PLYP-D3(BJ) against ωB97M-V": {"on_each_member's_sign": {"agree": 3, "disagree": 0}, "on_each_pair's_order": {"agree": 2, "disagree": 0, "too_close_to_tell": 1}, "mean_difference": 0.00667, "mean_absolute_difference_as_percent_of_the_mean_size": 4.8, "mean_absolute_difference_in_changes_between_members_as_percent_of_their_mean_size": 59.1}, "CCSD(T) against ωB97M-V": {"on_each_member's_sign": {"agree": 3, "disagree": 0}, "on_each_pair's_order": {"agree": 2, "disagree": 0, "too_close_to_tell": 1}, "mean_difference": 0.157, "mean_absolute_difference_as_percent_of_the_mean_size": 14.1, "mean_absolute_difference_in_changes_between_members_as_percent_of_their_mean_size": 68.2}}}, {"quantity": "the peak of the total cross section for ionisation by electrons, in Å²", "methods_and_checks": ["The binary-encounter-Bethe (BEB) model, on PySCF's Hartree–Fock orbitals with its threshold moved to DFT's ionisation energy, or on G₀W₀'s levels from ωB97X-D3(BJ). Both have core potentials beyond Ne. On 1 measured peak cross section of a transition metal's compound, BEB on Hartree–Fock's levels is off by 0.30 Å² (2.0%), but that is too few to judge."], "members": [{"member": "ZrO", "note": "The methods disagree on the spin of ZrO: the triplet is lower in PBE0-D3(BJ) and r²SCAN-D4, by up to 0.09 eV. The relaxed ZrO is taken as the singlet in every method. In ωB97M-V, ZrO is a mixture of spins (⟨S²⟩ is 0.49, against 0.00 for a pure singlet), and no energy is corrected for that.", "BEB on Hartree–Fock's levels": 7.35, "BEB on G₀W₀'s levels": 7.66}, {"member": "ZrO(OH)", "BEB on Hartree–Fock's levels": 7.87, "BEB on G₀W₀'s levels": 9.16}, {"member": "ZrO(OH)2", "BEB on Hartree–Fock's levels": 9.14, "BEB on G₀W₀'s levels": 10.7}], "agreement": {"BEB on G₀W₀'s levels against BEB on Hartree–Fock's levels": {"on_each_member's_sign": {"agree": 3, "disagree": 0}, "on_each_pair's_order": {"agree": 3, "disagree": 0}, "mean_difference": 1.05, "mean_absolute_difference_as_percent_of_the_mean_size": 13.0, "mean_absolute_difference_in_changes_between_members_as_percent_of_their_mean_size": 69.8}}}, {"quantity": "the mean static electronic polarisability, in Å³", "methods_and_checks": ["ωB97M-V without its VV10 term, in PySCF, with all electrons in x2c-TZVPPall and diffuse functions. The polarisability is the electronic part alone, from the dipole in small static fields. The check that follows covers only the members that are marked as within it. On 16 measured polarisabilities (of hydrides, halides, three metallocenes and OsO4), ωB97M-V is off by a mean of 0.31 Å³ (3.6%), which passes the limit of 6% that was set beforehand, as do its trends."], "members": [{"member": "ZrO", "note": "The methods disagree on the spin of ZrO: the triplet is lower in PBE0-D3(BJ) and r²SCAN-D4, by up to 0.09 eV. The relaxed ZrO is taken as the singlet in every method. In ωB97M-V, ZrO is a mixture of spins (⟨S²⟩ is 0.49, against 0.00 for a pure singlet), and no energy is corrected for that.", "ωB97M-V": 14.7}, {"member": "ZrO(OH)", "ωB97M-V": 15.0}, {"member": "ZrO(OH)2", "ωB97M-V": 7.1}]}]}